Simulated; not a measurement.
{"step": "Ni(CH3N(CH3)CH2CHN(CH3)CH3)Cl2* → NiCl2* + CH3N(CH3)CH2CHN(CH3)CH3*", "face": "δ-Ni₂Si(100)", "about": "Part of a network of reactions for the thermal atomic layer deposition of Ni2Si on itself. The slab was cut from the crystal at rev-vdW-DF2's lattice (a = 5.016, b = 3.715, c = 7.040 Å), and is 6.9 Å thick, with its lowest 44% of atoms held and Ni outermost. In rev-vdW-DF2 it had the lowest surface energy, by only 1 to 3%, of 57 endings of 9 low-index faces that aren't polar, each in its smallest cell, at chemical potentials midway between those of the film's equilibria with its two neighbouring solids. In rev-vdW-DF2's tests of this slab with Cl, CO and an adatom, a finer k-mesh than the energies' moved an energy of adsorption by up to 0.007 eV (0.5%), a wider cell (where the site was the same) by 0.009 eV (0.7%), and more held layers by 0.07 eV (5.0%), where the percentages are of those energies' mean size. The film is taken to be this form of the crystal, though it may grow in another, or be amorphous.", "method": "Plane-wave PAW DFT in our DFT code. rev-vdW-DF2 made the structures and vibrations, from starts that learned potentials proposed, and r²SCAN+rVV10, optB88-vdW and RPBE are single points on those structures. optB88-vdW is close kin to rev-vdW-DF2, so their agreement shows little, and RPBE has no dispersion, so it binds large fragments too weakly. A star marks what is adsorbed. Each fragment is alone in its cell on a clean face, where a film that grows is crowded and rough. Energies are electronic, with no zero-point energy unless they say so. The slab is Ni72Si36, with its lowest 48 atoms held, in a cell of 1.57 nm² by 25 Å, with a dipole correction. Its k-mesh is 2×2 shifted for structures and 2×2 shifted for energies, which are extrapolated from a Gaussian smearing of 0.2 eV. Each energy had a search for lower electronic states. rev-vdW-DF2's also tested for a magnet, and the other methods have spin only where it found one. Wavenumbers are with the slab held still, so by the reduced mass the stretch of a bond to one of its atoms is too low, by up to about half where that atom is much the lighter. Reactants and products are each at their lowest found, and apart, from runs that aren't among those timed here. For a metal complex that any cycle doses, a whole silane, H2, O2, O3 and N2O, that is only among the forms in which it lands from the gas. Atoms count as bonded within 1.22 times the sum of their covalent radii plus 0.1 Å, and hollows of different stacking aren't told apart.", "search": "The learned potential PET-MAD began 32 scans, and refined the lowest, which it also tried at 24 other places. Another learned potential climbed from 32 copies of the lowest tops. A second search began from a low pose of Ni(CH3N(CH3)CH2CHN(CH3)CH3)Cl2* that DFT had relaxed. DFT tried 5 of the lowest paths, and a lower one may exist. Moves between sites and conformers are taken to be faster than the step. One calculator jumped between all these structures, which is the likely cause of any warning on its trajectory's energy.", "known_errors": ["Against 15 barriers of small molecules on Ru, Rh, Ir and NiAl, derived from measurements (three are those of functionals that match molecular beams, one of them RPBE), the mean absolute error was 0.41 eV (46% of the mean size) in rev-vdW-DF2, 0.50 (55%) in r²SCAN+rVV10, 0.35 (39%) in optB88-vdW and 0.16 (18%) in RPBE. On average rev-vdW-DF2 put the 7 from the gas 0.56 eV (77%) too low, the 5 splittings on the surface 0.29 eV (31%) too low and the 3 recombinations 0.28 eV (22%) too high. In rev-vdW-DF2, 29 differences between them of over 0.2 eV (0.87 on average) were 58% off, and 86% had the right sign. So rev-vdW-DF2 missed our pass mark (0.2 eV and 25%, with differences under 50% off and 85% right in sign). RPBE met it. Trends between faces are barely tested. No measured case had a halogen, a precursor or a large ligand, or was on Mo or a silicide.", "In all 26 whole reactions that were checked against tabulated enthalpies (of metal halides, carbonyls and RuO₄), all four methods put the way from the gaseous precursor to the film too far uphill, by a mean 1.6 to 1.9 eV a molecule (47% to 57% of the mean size). Their spread doesn't show this error, and how it's shared among the steps is unknown.", "A random 162 steps were searched again on PET-MAD alone, about three times as hard and from another seed. In rev-vdW-DF2 its top was over 0.1 eV lower (about 14% of a typical barrier) in 24, and that much higher in 11. Only 10 of the lower ones were converged saddles that lead to the products, and those were at most 0.5 eV lower.", "As a test of the program alone, VASP made r²SCAN+rVV10 single points on the same structures for 1099 steps of smaller fragments without spin. Its barriers differed from our DFT code's by a mean 0.004 eV (0.6% of their mean size), and by at most 0.03."], "outcome": "The top is a saddle that was converged on DFT's forces, with a negative curvature along its mode. DFT relaxations from its two sides gave the structures before and after it. Those could stop at 0.05 eV/Å, so either may be a shelf and no true minimum.", "top_above_the_reactants_eV": {"rev-vdW-DF2": 0.08, "r²SCAN+rVV10": 0.17, "optB88-vdW": 0.04, "RPBE": -0.08, "range": "0.25 eV, of values near zero (0.13 eV without RPBE)"}, "reaction_energy_eV": {"rev-vdW-DF2": -0.41, "r²SCAN+rVV10": -0.45, "optB88-vdW": -0.36, "RPBE": -0.65, "range": "0.29 eV, 62% of their mean size (0.09 eV without RPBE)", "signs": "agree"}, "rates": {"about": "By transition-state theory, at kT/h over the highest in free energy of the top and the two sides, with no tunnelling, diffusion or count of equivalent paths. Where two fragments meet, a constant is per site, and is to be multiplied by both coverages. The adsorbate's atoms vibrate harmonically on a rigid slab, with imaginary modes and those under 50 cm⁻¹ raised to that, which understates the entropy of what is loosely bound.", "°C": [200, 300, 400], "forward": {"rev-vdW-DF2_zero_point_change_to_the_top_eV": -0.03, "rev-vdW-DF2_prefactor_over_the_top_at_300_°C_per_s": "3.7e+12", "log10_rate_constant_per_s": {"rev-vdW-DF2": [11.9, 12.1, 12.2], "r²SCAN+rVV10": [11.0, 11.3, 11.5], "optB88-vdW": [12.4, 12.4, 12.5], "RPBE": [13.0, 13.1, 13.1], "range": [2.0, 1.8, 1.6], "range_without_RPBE": [1.4, 1.1, 1.0]}}, "backward": {"rev-vdW-DF2_zero_point_change_to_the_top_eV": -0.02, "rev-vdW-DF2_prefactor_over_the_top_at_300_°C_per_s": "3.4e+12", "log10_rate_constant_per_s": {"rev-vdW-DF2": [7.4, 8.4, 9.0], "r²SCAN+rVV10": [6.2, 7.3, 8.1], "optB88-vdW": [8.5, 9.2, 9.7], "RPBE": [6.0, 7.3, 8.2], "range": [2.5, 1.9, 1.6], "range_without_RPBE": [2.3, 1.9, 1.6]}}}, "in_rev-vdW-DF2": {"apart": {"Ni(CH3N(CH3)CH2CHN(CH3)CH3)Cl2*": "Ni to 3 Ni and 2 Si; C to 1 Ni; N to 1 Ni; Cl to 1 Ni; Cl to 2 Ni", "NiCl2*": "Ni to 2 Ni and 2 Si; Cl to 1 Ni; Cl to 2 Ni", "CH3N(CH3)CH2CHN(CH3)CH3*": "N to 1 Ni (×2); C to 1 Ni"}, "along_the_path": {"before": {"eV_against_the_top_on_the_structures_mesh": -0.08, "parting_Ni1–N6_Å": 2.18, "bonded": "Ni to 3 Ni and 2 Si; C to 1 Ni; N to 1 Ni; Cl to 1 Ni; Cl to 2 Ni"}, "top": {"eV_against_the_top_on_the_structures_mesh": 0.0, "parting_Ni1–N6_Å": 2.81, "bonded": "Ni to 2 Ni and 2 Si; C to 1 Ni; N to 1 Ni; Cl to 1 Ni; Cl to 2 Ni"}, "after": {"eV_against_the_top_on_the_structures_mesh": -0.23, "parting_Ni1–N6_Å": 4.0, "bonded": "Ni to 3 Ni and 2 Si; C to 1 Ni; N to 1 Ni; Cl to 1 Ni; Cl to 2 Ni"}}, "at_the_top": {"bonds_to_the_slab_Å": {"Ni1–Si(s)": [2.29, 2.32], "Ni1–Ni(s)": [2.56, 2.62], "C11–Ni(s)": [2.01], "N16–Ni(s)": [2.02], "Cl25–Ni(s)": [2.27], "Cl26–Ni(s)": [2.38, 2.4]}, "own_bonds_Å": {"C2–N6": 1.46, "N6–C7": 1.47, "N6–C11": 1.44, "C11–C13": 1.52, "C13–N16": 1.49, "N16–C17": 1.49, "N16–C21": 1.48, "Ni1–Cl25": 2.42, "Ni1–Cl26": 2.36}, "bader_charge_e": -0.79, "bader_charges_e": {"Ni1": 0.21, "C2": 0.32, "N6": -0.97, "C7": 0.32, "C11": 0.2, "C13": 0.29, "N16": -0.92, "C17": 0.29, "C21": 0.29, "Cl25": -0.54, "Cl26": -0.51}, "work_function_eV": {"clean": 4.96, "with_it": 4.21}, "d_band_centre_of_the_bonded_atoms_when_clean_eV": -1.55, "largest_move_of_a_slab_atom_Å": 0.61, "wavenumbers_cm-1": "39i 62 77 86 105 112 117 127 148 152 159 169 185 196 202 212 217 237 239 252 268 287 299 344 366 430 445 499 528 554 807 843 923 955 985 992 1020 1045 1058 1074 1081 1119 1121 1155 1187 1214 1251 1264 1321 1368 1383 1391 1407 1409 1418 1420 1428 1434 1436 1442 1443 1448 1454 2815 2861 2867 2895 2899 2952 2966 2973 2988 2990 3010 3018 3022 3044 3046", "structure_Å": "Ni1 0.00 0.00 0.58; C2 2.57 -2.10 2.42; H3 2.85 -2.74 3.29; H4 2.84 -2.64 1.50; H5 3.17 -1.18 2.48; N6 1.15 -1.77 2.42; C7 0.75 -1.14 3.68; H8 1.37 -0.25 3.85; H9 -0.31 -0.84 3.63; H10 0.88 -1.83 4.54; C11 0.26 -2.78 1.91; H12 -0.76 -2.41 2.10; C13 0.43 -4.16 2.52; H14 1.38 -4.64 2.21; H15 0.45 -4.09 3.64; N16 -0.67 -5.08 2.12; C17 -1.94 -4.70 2.79; H18 -2.25 -3.69 2.49; H19 -1.82 -4.73 3.89; H20 -2.73 -5.40 2.48; C21 -0.33 -6.46 2.55; H22 -0.18 -6.49 3.65; H23 -1.14 -7.14 2.27; H24 0.59 -6.78 2.05; Cl25 -2.04 -0.23 1.86; Cl26 1.09 1.75 1.73; Ni(s) -0.56 -0.97 -1.78; Ni(s) 0.79 1.23 -1.52; Si(s) -1.43 1.22 -0.78; Si(s) 1.70 -0.80 -0.73; Ni(s) 0.42 -2.68 -0.10; Ni(s) -0.87 -4.88 0.12; Ni(s) -2.61 -0.73 -0.28; Ni(s) -0.08 2.96 0.05; Ni(s) 2.71 1.19 0.06"}}, "notes": ["Whatever has over nine atoms other than H is in a wider cell than the rest. Each energy is taken against its own cell's clean slab.", "In RPBE the top lies below the reactants or the products, so the barrier is only the rise to the higher of those."], "run_times": ["a search for a fragment's poses with the learned potential PET-MAD (134 atoms): 1,446 s on 16 vCPUs (Intel Xeon).", "a search for a step's saddles with the learned potential PET-MAD, 2 runs (134 atoms): 2,157 to 5,280 s each on 16 vCPUs (AMD EPYC, Intel Xeon).", "rev-vdW-DF2 search for a saddle and its ends in our DFT code, with the learned potential PET-MAD choosing the steps, 2 runs (134 atoms): 1,982 to 4,201 s each on 16 vCPUs (AMD EPYC, Intel Xeon).", "rev-vdW-DF2 relaxation of a slab in our DFT code (108 atoms): 70 s on 16 vCPUs (AMD EPYC).", "rev-vdW-DF2 single point on a slab in our DFT code, with a search for lower electronic states, 3 runs (108 to 134 atoms): 65 to 739 s each on 16 vCPUs (AMD EPYC).", "r²SCAN+rVV10 single point on a slab in our DFT code, with a search for lower electronic states, 2 runs (108 to 134 atoms): 272 to 637 s each on 16 vCPUs (AMD EPYC, Intel Xeon).", "optB88-vdW single point on a slab in our DFT code, with a search for lower electronic states, 2 runs (108 to 134 atoms): 67 to 76 s each on 16 vCPUs (AMD EPYC).", "RPBE single point on a slab in our DFT code, with a search for lower electronic states, 2 runs (108 to 134 atoms): 70 to 102 s each on 16 vCPUs (AMD EPYC, Intel Xeon).", "searches for saddles and their ends with a learned potential, and not DFT (134 atoms): 37 s on one shared H100.", "rev-vdW-DF2 force constants of an adsorbate by finite differences in our DFT code, 5 runs (134 atoms): 831 to 3,023 s each on 16 vCPUs (AMD EPYC, Intel Xeon)."]}